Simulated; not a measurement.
{"formula": "Yb3SnO", "space_group": "Pm-3m", "property": "electron–phonon coupling and superconductivity", "method": {"name": "An attempt at harmonic phonons and their coupling to the electrons by linear response in r²SCAN, without spin–orbit coupling, and then at the isotropic Eliashberg equations, with an assumed μ* of 0.13, the conventional value (arXiv:cond-mat/9604124), which we take at the phonons' root mean square energy", "program": "dft", "known_error": "In our tests on 39 superconductors it gave 0.3 to 5.5 times the measured transition temperature, and typically 1.3 times, on 20 its λ was typically 1.5 times the value inferred from experiment, and a few metals that hardly superconduct, or don't, got transitions of up to 12 K, but no crystal in those tests has f electrons among its bands. Those runs had passed the checks that this one failed."}, "notes": ["The DFT code relaxed the crystal again in r²SCAN, where its volume is the same. Linear response gave its harmonic phonons and their coupling to the electrons, on a mesh that stands for a supercell 14 Å wide. The electrons' smearing of 0.4 eV, with which the phonons were calculated, can hide a weak charge-density wave. For the sums over the Fermi surface, the phonons and their coupling were interpolated onto a much denser mesh.", "The remaining notes are on the crystal's structure and ground state.", "r²SCAN binds trivalent Yb too weakly, by about 0.6 eV for each Yb atom beyond its usual error, and divalent YbCl₂ by 0.4, in our tests against measurement."], "caution": "Some of these results are doubtful; see the notes after them.", "values": {"electron_phonon_coupling_lambda": null, "superconducting_temperature_K": null}, "structure": {"cell": {"a": 4.758}, "sites": [["Yb", "3c", 0, 0.5, 0.5], ["Sn", "1a", 0, 0, 0], ["O", "1b", 0.5, 0.5, 0.5]], "relaxed_in": "r²SCAN", "starting_structure": "a measured one from the Crystallography Open Database"}, "ground_state": {"method": "r²SCAN", "program": "dft", "energy_above_hull_meV_per_atom": 0, "magnetic_order": "none"}, "notes_on_the_results": {"notes": ["No value is given. It is a semimetal or a poor metal, with a plasma energy of 0.9 eV in r²SCAN, whose few carriers depend too much on the functional and the mesh.", "The run's numbers follow all the same. They may be far off.", "Coupling: λ = 0.02, with 0.11 states per eV per atom at r²SCAN's Fermi level. The density of states is averaged over much less than 0.1 eV, and a mean over that range differs from it. The phonons that couple have a logarithmic mean of 10.2 meV and a root mean square of 13.8 meV, so λ⟨ω²⟩ = 4 meV². That product goes inversely as the mass of the atoms that move, so it weighs light atoms most, and compares the strength of scattering only between crystals of like masses. The highest phonon is 45.3 meV.", "Phonons under 12.9 meV give half of λ. By wavevector, the 5% of the zone that couples most strongly gives half. The three lowest of the 15 branches give 24%. By the atoms that move, Yb gives 0.01, Sn gives 0.01 and O gives 0.00.", "Transition: the isotropic Eliashberg equations give none down to 0.1 K with an assumed repulsion of μ* = 0.13, or even 0.10.", "The coupling makes the electrons 1 + λ = 1.02 times as heavy, and with that their heat capacity over the temperature is γ = 1.34 mJ/(mol K²) per formula unit. The bands alone give a plasma energy of E = 0.9 eV and a Fermi speed of v = 0.24 × 10⁶ m/s, in the mean over directions. With no isotropic transition, no gap, penetration depth or coherence length is given.", "With an eighth of the points on the mesh for the Fermi surface, λ comes out 81% higher. That is usually mostly the coarser mesh's own error, and no error bar. The density of states on the mesh for the Fermi surface is 41% above the converged one, so λ is probably about as much too high. The figure that is given for the states at the Fermi level is the converged one, and not the mesh's. The phonons' own mesh wasn't refined. The phonons were calculated directly at none of the wavevectors that would double the primitive cell, so an instability there could be missed. The usual correction of the interpolated phonons, from a finer mesh of k-points, couldn't be had, so they are interpolated plainly, which can put λ a fifth or more off.", "r²SCAN treats the f electrons of Yb as ordinary band electrons, which is wrong where they are nearly localised. Their repulsion, which is left out, makes them heavier, and can break pairs or bind them without phonons, so the real heat capacity and transition may be quite different. Semilocal functionals put Yb's filled 4f levels too high, which makes metals of some of its compounds that are really insulators, and this may be one. Spin–orbit coupling is left out, which may matter with Yb.", "The remaining notes are on the crystal's structure and ground state.", "r²SCAN puts ytterbium's filled 4f states too high, which often closes a gap. In that functional the crystal's electrons nearly fill whole bands, so the real one may well be a semiconductor.", "Spin–orbit coupling takes the ground state's density of states at the Fermi level from 0.39 to 8.24 per eV per atom. So large a change may come from a sharp peak, and is then unreliable."]}, "run_times": {"this_property": ["r²SCAN single point, 2 runs (5 atoms): 5 s (5×5×5 k-mesh) and 8 s (864 k-points) on 4 vCPUs (Intel Xeon).", "r²SCAN relaxation (5 atoms, 500 k-points, 3 steps): 9 s on 4 vCPUs (Intel Xeon).", "r²SCAN DFPT electron–phonon coupling with its ground state, Boltzmann resistivity and Eliashberg equations (5 atoms, 6×6×6 k-mesh, 3×3×3 q-mesh, 18×18×18 fine k- and q-mesh): 37 min on 16 vCPUs (AMD EPYC).", "Together these used 9.9 vCPU-hours."]}}